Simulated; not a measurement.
{"series": "Guests put into the same voids of amorphous TaB₂, in which only the guest changes", "guest": "Mg", "host": "amorphous TaB₂", "what": "One extra Mg atom, put in turn into each cell's roomiest void and the roomiest that lies 4.5 Å or more from that, and the lowest way that was found out of the place in which it comes to rest. That can be the site of a host atom, which it has pushed away. These are single hops, often uphill or with neighbours moving too, and not a path across the film.", "method": "Plane-wave PAW DFT in our DFT code, in neutral cells at the host's own lattice, with a Gaussian smearing of 0.1 eV and no vibrational terms. r²SCAN relaxed the atoms to about 0.025 eV/Å, and ran climbing-image elastic bands to 0.06, at the one k-point (¼, ¼, ¼) and without the program's default test that a top has only one unstable direction. Its energies are single points with a search for lower electronic states, on a shifted 2×2×2 mesh, with a smooth cutoff centred on 510 eV, and are extrapolated to no smearing. PBEsol and RPBE have the same structures, scaled to the host's volume in that functional, with no relaxation or search of their own, so a very low barrier can come out negative. They start from r²SCAN's state, or for a foreign guest from V to Ni afresh, with a moment on it.", "search": "The learned potential PET-MAD-S 1.6 let the guest fall, up to six times, to any lower state that it found within 2 Å or behind a barrier under 0.3 eV. It then pulled it in up to 16 directions until it rested in a well 2 Å or more away, and relaxed up to six of those paths. r²SCAN ran up to four of the lowest. From r²SCAN's start, another learned potential then made bands to up to 32 points around the guest, and r²SCAN ran up to three of the lowest. Where r²SCAN met a lower start, both searches proposed again from there, for up to six rounds in all. r²SCAN's lowest band from the last start that moves the guest 1.8 Å or more is given, with any that ends in a well preferred. In 1 of the voids a like guest's result pointed to a much lower path or site, so its path, or its whole structure with this guest in its place, was tried too, with more rounds from any lower start. ", "definitions": "The solution energy is the cell's with the guest, less the host's and that of an atom of the guest's element. Where the host relaxed to a lower state once the guest was taken out, that state is the reference (host_settled_by_eV). The barrier is the path's top over its start, and the top over the element is the sum of those two. Any settling of the glass along the path counts in its top and end. An element's reference is its crystal, relaxed in each functional: hexagonal close-packed Mg. A rate is (kT/h) exp(−barrier/kT), with that prefactor assumed, for a guest that is already at the start. It ignores the hop back, and so is no rate of diffusion. Neighbours lie within 0.45 Å of the sum of the two covalent radii. Charges and volumes are Bader's, and are null where the program warned of unstable basins at or beside the guest, and for Be, whose charges proved erratic. Moments are Hirshfeld's, and in a host that is otherwise no magnet a small one on the cell alone may be an artefact. atoms_near lists those within 3.6 Å of the guest, by their x, y and z from it in Å. band is at the one k-point, and gives each image's distance of the guest from its start in Å, and its energy in eV. Of the other bands, an unfinished one was usually stopped as too high, so its top is no saddle, and one to no well ends under 0.05 eV below its top. band's_warnings are the program's own codes. estimated_change_at_a_relaxed_volume_eV comes from the pressures and the bulk modulus, and isn't included in any value.", "lab_check": "This missed its check. It rests on three loose measurements of Cu's activation energy, with a mark of 25% on average. The last probably includes the energy of solution, and our mean top over the element is 58% under it. We found no value that we could use for amorphous Ta–N, Ta–Si–N, Ti–Si–N, W–N or a carbide. In 32 scored cases in metallic glasses the same barrier was on average 53% off, and too low in all. So these single hops' barriers and rates shouldn't be taken for those of long-range diffusion. No solution energy was checked.", "known_errors": "Sites differ, so in nitrides and carbides a case's mean solution energy has a standard error of about 0.24 eV (34% of its typical size), and its mean barrier one of 0.23 eV (18%). In other hosts those are 0.16 eV (26%) and 0.18 eV (16%). A missed path leaves a barrier too high, and a missed site leaves a solution energy too high and usually its barrier too low. A settling of the glass that no run exposed counts as binding, and leaves a solution energy too low. The later rounds of the search lowered the first round's top by over 0.1 eV in 161 of 791 voids. In 5% of hops the motion across the top is chiefly the host's, so the barrier of the guest's own step may differ. In 15 cases, a search twice as hard from another seed moved 90 solution energies by a mean of 0.24 eV (31% of their mean size): 22 down and 14 up by over 0.1 eV, and at worst by 2.0. It moved 88 barriers by a mean of 0.29 eV (22% of their mean size): 22 down and 24 up by over 0.1 eV, and at worst by 2.5. It moved those 15 cases' mean barriers by a mean of 0.16 eV (12% of their mean size). Going from the one k-point to the mesh moved 1309 barriers of voids and vacancies by a mean of 0.05 eV (5% of their mean size), and a 3×3×3 mesh then moved 16 voids' barriers by a mean of 0.02 eV (1% of their mean size). VASP's r²SCAN, on the same structures, differed from 23 barriers by a mean of 0.005 eV (0.5% of their mean size). The test of a top's order left 13 voids' barriers unchanged, 12 of them in metallic glasses. Three more, in trial cells of nitrides, gave no comparison, as the repeat found a lower start. No larger cell was tried.", "the_host": {"cells": "3 periodic cells with no surface, chosen from four or five for a low energy and no strong Bragg peak, though so small a cell can be partly ordered or demixed. Learned potentials quenched them from the melt (NEP89, under 1 GPa, at about 40 K/ps). The learned PET-MAD-S 1.6 annealed each briefly and kept whichever of 520 or more local disturbances, swaps of unlike atoms among them, lowered it, and r²SCAN relaxed it to about zero stress. Such a glass can still settle further, and a deposited film can be more porous, less pure or crystalline.", "atoms_in_a_cell": {"B": 80, "Ta": 40}, "in_r²SCAN_without_spin": {"density_g_cm3": 11.28, "one_cell's_rough_bulk_modulus_GPa": 250, "states_at_the_Fermi_level_per_eV_and_atom": 0.24, "mean_Bader_charges_e": {"B": -0.72, "Ta": 1.44}}}, "over_the_voids": {"solution_energy_eV": {"count": 6, "mean": {"r²SCAN": 1.09, "PBEsol": 0.98, "RPBE": 1.14}, "r²SCAN's_range": [0.74, 1.84], "r²SCAN's_standard_error": 0.17, "methods'_agreement_beyond_0.05_eV": {"on_each_member's_sign": {"agree": 6, "disagree": 0}, "on_each_pair's_order": {"agree": 11, "disagree": 1, "too_close_to_tell": 3}}}, "barrier_eV": {"count": 6, "mean": {"r²SCAN": 2.29, "PBEsol": 2.28, "RPBE": 2.11}, "r²SCAN's_range": [1.49, 2.94], "r²SCAN's_standard_error": 0.23, "methods'_agreement_beyond_0.05_eV": {"on_each_member's_sign": {"agree": 6, "disagree": 0}, "on_each_pair's_order": {"agree": 13, "disagree": 1, "too_close_to_tell": 1}}}, "top_over_the_element_eV": {"count": 6, "mean": {"r²SCAN": 3.38, "PBEsol": 3.26, "RPBE": 3.25}, "r²SCAN's_range": [2.78, 4.51], "r²SCAN's_standard_error": 0.27, "methods'_agreement_beyond_0.05_eV": {"on_each_member's_sign": {"agree": 6, "disagree": 0}, "on_each_pair's_order": {"agree": 14, "disagree": 0, "too_close_to_tell": 1}}}}, "voids": [{"cell": 1, "doubts": ["Some of these results are doubtful; see the notes after them."], "solution_energy_eV": {"r²SCAN": 0.74, "PBEsol": 0.57, "RPBE": 0.81}, "barrier_eV": {"r²SCAN": 2.67, "PBEsol": 2.82, "RPBE": 2.51}, "top_over_the_element_eV": {"r²SCAN": 3.41, "PBEsol": 3.39, "RPBE": 3.32}, "end_over_start_eV": {"r²SCAN": 0.47, "PBEsol": 0.38, "RPBE": 0.43}, "log10_of_the_hop's_rate_per_s": {"100 °C": {"r²SCAN": -23.2, "PBEsol": -25.2, "RPBE": -21.1, "spread": 4.1}, "400 °C": {"r²SCAN": -6.9, "PBEsol": -8.0, "RPBE": -5.7, "spread": 2.3}}, "in_r²SCAN": {"start's_distance_from_the_void_Å": 0.6, "at_the_start": {"neighbours": {"B": {"count": 9, "shortest_Å": 2.15, "mean_Å": 2.35}, "Ta": {"count": 7, "shortest_Å": 2.57, "mean_Å": 3.04}}, "charge_e": 1.64, "volume_Å³": 4.4, "moment_μB": 0.0, "atoms_near": "B -1.98 0.28 0.77; B 2.20 -0.21 0.28; B -0.85 0.07 2.06; B -1.97 -1.12 -0.39; B 0.23 1.31 -1.98; B 1.58 -1.80 0.29; B 1.66 0.94 1.49; B -1.11 1.67 1.38; Ta 1.49 -0.95 -1.86; B 0.57 2.22 1.19; Ta 2.04 1.99 -0.65; Ta -2.27 0.73 -1.74; Ta 1.10 -1.28 2.48; B -0.29 0.05 -3.00; Ta -0.25 -3.17 -0.20; Ta -0.69 3.07 -0.73; Ta -2.12 -1.88 1.90; B -3.45 -0.23 0.00"}, "host_atoms_displaced_over_1_Å_at_the_start": {}, "rise_in_the_cell's_pressure_on_insertion_GPa": 1.93, "estimated_change_at_a_relaxed_volume_eV": {"solution_energy": -0.05, "barrier": -0.19}, "at_the_top": {"neighbours": {"B": {"count": 9, "shortest_Å": 2.2, "mean_Å": 2.43}, "Ta": {"count": 8, "shortest_Å": 2.59, "mean_Å": 3.1}}, "charge_e": 1.66, "volume_Å³": 4.6, "moment_μB": 0.0, "atoms_near": "B -1.89 0.49 0.99; B -0.70 0.14 2.15; B 2.34 -0.15 0.29; B -1.57 -1.77 -0.36; B 0.44 1.36 -1.94; B 1.76 -1.73 0.30; B -0.92 1.77 1.53; B 1.82 0.96 1.53; Ta 1.60 -0.88 -1.85; B 0.74 2.25 1.23; B -0.25 0.13 -2.85; Ta -2.76 -0.05 -1.02; Ta 2.19 1.99 -0.62; Ta 1.24 -1.21 2.52; Ta 0.02 -3.20 -0.11; Ta -0.55 3.09 -0.68; Ta -2.14 -1.69 1.87; Ta -1.28 -1.98 -2.60"}, "moving_most_across_the_top": "Ta, 2.9 Å from the guest", "at_the_end": {"neighbours": {"B": {"count": 9, "shortest_Å": 2.36, "mean_Å": 2.44}, "Ta": {"count": 5, "shortest_Å": 2.88, "mean_Å": 2.96}}, "charge_e": 1.66, "volume_Å³": 4.8, "moment_μB": 0.0}, "jump_Å": 2.72, "neighbours_left_behind": 11, "other_atoms_that_moved_over_1_Å": ["Ta 2.7", "B 1.1"], "band": [[0.0, 0.0], [0.1, 0.54], [0.2, 2.65], [0.2, 2.22], [0.2, 2.04], [1.0, 2.2], [2.7, 0.36]], "other_bands'_tops_eV": ["2.92", "3.25", "4.20 (unfinished)", "4.20 (unfinished)", "4.52 (unfinished)"], "moved_with_spin": false, "rise_in_the_cell's_pressure_from_start_to_top_GPa": 2.19}, "notes_on_the_results": {"doubts": ["The motion across the top is chiefly that of other atoms, so the barrier of the hopping atom's own step may differ."]}}, {"cell": 1, "solution_energy_eV": {"r²SCAN": 0.86, "PBEsol": 0.59, "RPBE": 0.95}, "barrier_eV": {"r²SCAN": 1.91, "PBEsol": 2.02, "RPBE": 1.75}, "top_over_the_element_eV": {"r²SCAN": 2.78, "PBEsol": 2.62, "RPBE": 2.71}, "end_over_start_eV": {"r²SCAN": 1.18, "PBEsol": 1.35, "RPBE": 1.1}, "log10_of_the_hop's_rate_per_s": {"100 °C": {"r²SCAN": -13.0, "PBEsol": -14.4, "RPBE": -10.8, "spread": 3.6}, "400 °C": {"r²SCAN": -1.2, "PBEsol": -2.0, "RPBE": 0.0, "spread": 2.0}}, "in_r²SCAN": {"start's_distance_from_the_void_Å": 0.5, "at_the_start": {"neighbours": {"B": {"count": 8, "shortest_Å": 2.16, "mean_Å": 2.26}, "Ta": {"count": 7, "shortest_Å": 2.84, "mean_Å": 3.04}}, "charge_e": 1.65, "volume_Å³": 4.3, "moment_μB": 0.0, "atoms_near": "B 0.63 0.85 -1.89; B 1.79 -0.42 1.16; B -1.84 -0.71 -1.08; B 0.58 2.13 -0.56; B -1.26 0.16 1.90; B -2.23 0.35 0.39; B 0.40 -0.65 2.16; B -0.63 -2.03 -1.03; B 0.03 1.08 2.52; Ta 2.64 0.71 -0.77; Ta -1.49 1.66 -1.83; B 1.49 -0.55 -2.41; Ta -1.98 -1.89 0.96; Ta -1.17 2.48 1.09; Ta 1.24 -2.66 0.38; B 0.86 -2.23 -1.98; Ta 1.68 2.37 1.61; Ta -0.69 -1.04 -3.19; B 3.21 -1.22 0.47; B -0.08 -2.31 2.63"}, "host_atoms_displaced_over_1_Å_at_the_start": {}, "rise_in_the_cell's_pressure_on_insertion_GPa": 1.26, "estimated_change_at_a_relaxed_volume_eV": {"solution_energy": -0.02, "barrier": -0.1}, "at_the_top": {"neighbours": {"B": {"count": 6, "shortest_Å": 2.1, "mean_Å": 2.47}, "Ta": {"count": 4, "shortest_Å": 2.55, "mean_Å": 2.58}}, "charge_e": 1.57, "volume_Å³": 4.8, "moment_μB": 0.0, "atoms_near": "B -0.07 -1.20 -1.72; B -0.13 -0.49 2.36; B 1.17 -1.48 1.53; Ta -1.69 1.20 1.48; B 1.56 2.02 0.00; Ta 2.29 -1.08 -0.56; Ta 1.40 1.01 1.94; Ta -1.98 0.19 -1.68; B 0.08 2.55 0.63; B -1.12 2.34 -0.65; B -2.50 -1.05 0.49; B -1.77 -1.99 -0.95; B -1.67 -1.20 2.05; B -0.36 1.96 -2.31; B -0.25 -2.24 2.14; B 1.09 -2.26 -2.28; B -2.83 2.18 -0.38"}, "moving_most_across_the_top": "the guest", "at_the_end": {"neighbours": {"B": {"count": 7, "shortest_Å": 2.16, "mean_Å": 2.33}, "Ta": {"count": 8, "shortest_Å": 2.59, "mean_Å": 3.04}}, "charge_e": 1.61, "volume_Å³": 4.6, "moment_μB": 0.0}, "jump_Å": 2.73, "neighbours_left_behind": 9, "other_atoms_that_moved_over_1_Å": ["B 2.3", "B 2.2", "B 1.1"], "band": [[0.0, 0.0], [0.2, 0.41], [0.3, 1.16], [0.4, 1.51], [0.4, 1.25], [0.3, 0.57], [0.9, 1.37], [1.6, 1.8], [2.2, 1.56], [2.7, 1.15], [2.7, 1.07]], "other_bands'_tops_eV": ["2.67 (unfinished)", "2.88 (unfinished)", "3.45 (unfinished)"], "moved_with_spin": false, "rise_in_the_cell's_pressure_from_start_to_top_GPa": 1.75}}, {"cell": 2, "doubts": ["Some of these results are doubtful; see the notes after them."], "solution_energy_eV": {"r²SCAN": 1.84, "PBEsol": 1.73, "RPBE": 1.85}, "barrier_eV": {"r²SCAN": 2.66, "PBEsol": 2.6, "RPBE": 2.41}, "top_over_the_element_eV": {"r²SCAN": 4.51, "PBEsol": 4.33, "RPBE": 4.26}, "end_over_start_eV": {"r²SCAN": 1.37, "PBEsol": 1.34, "RPBE": 1.26}, "log10_of_the_hop's_rate_per_s": {"100 °C": {"r²SCAN": -23.1, "PBEsol": -22.2, "RPBE": -19.7, "spread": 3.4}, "400 °C": {"r²SCAN": -6.8, "PBEsol": -6.3, "RPBE": -4.9, "spread": 1.9}}, "in_r²SCAN": {"start's_distance_from_the_void_Å": 0.8, "at_the_start": {"neighbours": {"B": {"count": 8, "shortest_Å": 2.2, "mean_Å": 2.41}, "Ta": {"count": 8, "shortest_Å": 2.65, "mean_Å": 3.02}}, "charge_e": 1.62, "volume_Å³": 4.5, "moment_μB": 0.0, "atoms_near": "B -1.81 -0.42 -1.17; B 1.48 -1.63 0.37; B -0.26 -1.90 1.18; B 2.28 0.06 0.79; B 0.96 1.39 -1.83; B 2.02 1.49 -0.29; B -2.46 0.59 0.09; B -1.60 1.77 1.07; Ta 0.72 1.91 1.69; Ta -1.36 2.02 -1.19; Ta -0.11 -2.54 -1.14; Ta 2.39 -0.64 -1.70; B 0.95 2.92 -0.89; Ta -2.69 -1.62 0.64; Ta 1.47 -0.89 2.75; Ta -0.49 0.07 -3.23; Ta -1.43 -0.43 2.97"}, "host_atoms_displaced_over_1_Å_at_the_start": {"B": 2}, "rise_in_the_cell's_pressure_on_insertion_GPa": 2.72, "estimated_change_at_a_relaxed_volume_eV": {"solution_energy": -0.12, "barrier": -0.09}, "at_the_top": {"neighbours": {"B": {"count": 7, "shortest_Å": 2.13, "mean_Å": 2.41}, "Ta": {"count": 6, "shortest_Å": 2.63, "mean_Å": 2.86}}, "charge_e": 1.58, "volume_Å³": 4.7, "moment_μB": 0.0, "atoms_near": "B -1.42 0.63 1.45; B 1.47 -1.48 0.81; B 0.96 1.57 -1.43; B -0.23 -1.80 1.57; B 2.22 0.22 1.22; B 1.98 1.66 0.16; B -2.55 0.56 0.26; Ta -0.06 -2.54 -0.68; Ta -1.36 2.22 -0.60; Ta 2.42 -0.48 -1.30; Ta 0.48 1.93 2.09; Ta -0.44 0.31 -2.87; B 0.94 3.07 -0.47; Ta -2.71 -1.43 1.17; B -1.83 2.23 1.70; B 0.87 -1.75 -2.92; B -0.83 -2.00 -2.78; B 2.19 -2.80 -0.18; Ta 1.48 -0.79 3.18"}, "moving_most_across_the_top": "B, 2.6 Å from the guest", "at_the_end": {"neighbours": {"B": {"count": 4, "shortest_Å": 2.23, "mean_Å": 2.34}, "Ta": {"count": 6, "shortest_Å": 2.54, "mean_Å": 2.67}}, "charge_e": 1.54, "volume_Å³": 4.7, "moment_μB": 0.0}, "jump_Å": 2.18, "neighbours_left_behind": 10, "other_atoms_that_moved_over_1_Å": ["B 1.7", "B 1.5"], "band": [[0.0, 0.0], [0.2, 0.39], [0.4, 0.61], [0.5, 1.56], [0.5, 2.66], [0.6, 2.32], [0.8, 2.24], [1.0, 2.27], [1.0, 1.74], [1.5, 1.73], [2.2, 1.51]], "other_bands'_tops_eV": ["6.74 (unfinished)"], "moved_with_spin": false, "rise_in_the_cell's_pressure_from_start_to_top_GPa": 0.96}, "notes_on_the_results": {"doubts": ["The motion across the top is chiefly that of other atoms, so the barrier of the hopping atom's own step may differ."]}}, {"cell": 2, "solution_energy_eV": {"r²SCAN": 0.77, "PBEsol": 0.97, "RPBE": 0.82}, "barrier_eV": {"r²SCAN": 2.94, "PBEsol": 2.96, "RPBE": 2.8}, "top_over_the_element_eV": {"r²SCAN": 3.7, "PBEsol": 3.94, "RPBE": 3.61}, "end_over_start_eV": {"r²SCAN": 2.21, "PBEsol": 2.11, "RPBE": 2.1}, "log10_of_the_hop's_rate_per_s": {"100 °C": {"r²SCAN": -26.8, "PBEsol": -27.2, "RPBE": -24.9, "spread": 2.3}, "400 °C": {"r²SCAN": -8.8, "PBEsol": -9.1, "RPBE": -7.8, "spread": 1.3}}, "in_r²SCAN": {"start's_distance_from_the_void_Å": 1.5, "at_the_start": {"neighbours": {"B": {"count": 8, "shortest_Å": 2.34, "mean_Å": 2.46}, "Ta": {"count": 6, "shortest_Å": 2.85, "mean_Å": 3.01}}, "charge_e": 1.66, "volume_Å³": 4.8, "moment_μB": 0.0, "atoms_near": "B -1.77 1.48 -0.38; B -1.62 0.48 -1.72; B 1.18 -0.55 2.05; B -1.72 -1.10 -1.34; B -1.64 -1.82 0.15; B 1.81 1.18 -1.24; B 1.17 -1.91 -1.16; B -1.87 1.26 1.24; B 1.13 2.48 0.11; Ta 0.46 -2.63 0.99; Ta 0.33 1.50 2.42; B -0.33 -0.78 2.75; B 2.33 -1.76 0.00; Ta 0.09 -0.55 -2.87; Ta -0.12 2.25 -1.89; Ta 2.80 0.74 0.80; B -1.66 0.34 2.60; B 2.46 -1.52 1.73; Ta -3.45 -0.14 0.01; Ta -0.78 -3.06 -1.65"}, "host_atoms_displaced_over_1_Å_at_the_start": {"B": 6, "Ta": 1}, "rise_in_the_cell's_pressure_on_insertion_GPa": 4.15, "estimated_change_at_a_relaxed_volume_eV": {"solution_energy": -0.27, "barrier": -0.23}, "at_the_top": {"neighbours": {"B": {"count": 3, "shortest_Å": 2.24, "mean_Å": 2.37}, "Ta": {"count": 5, "shortest_Å": 2.51, "mean_Å": 2.66}}, "charge_e": 1.54, "volume_Å³": 5.1, "moment_μB": 0.0, "atoms_near": "B 1.16 -0.75 -1.76; B -2.32 -0.22 -0.61; B 0.66 -2.17 -0.93; Ta -0.87 0.64 -2.27; Ta -0.25 -0.46 2.49; Ta 2.21 -1.23 0.49; Ta -1.86 1.80 0.31; B -2.50 -0.44 1.01; B -0.28 2.55 -1.21; B 1.07 1.64 2.08; Ta 1.90 1.59 -1.84; B -2.19 -1.24 -1.89; B -0.60 1.94 2.48; B 2.07 0.29 2.53; B 0.65 -2.47 2.14; B 2.97 -0.46 -1.81; B -2.32 -1.44 2.34"}, "moving_most_across_the_top": "the guest", "at_the_end": {"neighbours": {"B": {"count": 5, "shortest_Å": 2.23, "mean_Å": 2.44}, "Ta": {"count": 6, "shortest_Å": 2.57, "mean_Å": 2.7}}, "charge_e": 1.54, "volume_Å³": 4.9, "moment_μB": 0.0}, "jump_Å": 3.05, "neighbours_left_behind": 10, "other_atoms_that_moved_over_1_Å": ["B 2.6"], "band": [[0.0, 0.0], [0.3, 0.3], [0.7, 2.04], [0.7, 1.36], [0.6, 1.0], [0.6, 1.14], [0.9, 2.05], [1.9, 3.03], [2.8, 2.47], [3.0, 2.48], [3.0, 2.35]], "other_bands'_tops_eV": ["3.29", "3.58 (unfinished)", "3.77 (unfinished)", "4.44 (unfinished)"], "moved_with_spin": false, "rise_in_the_cell's_pressure_from_start_to_top_GPa": 1.57}}, {"cell": 3, "solution_energy_eV": {"r²SCAN": 1.32, "PBEsol": 1.1, "RPBE": 1.33}, "barrier_eV": {"r²SCAN": 1.49, "PBEsol": 1.31, "RPBE": 1.29}, "top_over_the_element_eV": {"r²SCAN": 2.81, "PBEsol": 2.41, "RPBE": 2.62}, "end_over_start_eV": {"r²SCAN": 1.02, "PBEsol": 0.96, "RPBE": 0.82}, "log10_of_the_hop's_rate_per_s": {"100 °C": {"r²SCAN": -7.2, "PBEsol": -4.8, "RPBE": -4.5, "spread": 2.7}, "400 °C": {"r²SCAN": 2.0, "PBEsol": 3.3, "RPBE": 3.5, "spread": 1.5}}, "in_r²SCAN": {"start's_distance_from_the_void_Å": 0.2, "at_the_start": {"neighbours": {"B": {"count": 7, "shortest_Å": 2.12, "mean_Å": 2.4}, "Ta": {"count": 7, "shortest_Å": 2.55, "mean_Å": 2.97}}, "charge_e": 1.58, "volume_Å³": 4.7, "moment_μB": 0.0, "atoms_near": "B -1.93 -0.86 -0.19; B 1.19 -0.45 1.83; B -0.52 -0.15 2.28; B 1.62 -1.67 0.75; B -0.86 2.34 -0.08; B 1.26 -1.97 -0.96; Ta -0.99 -0.17 -2.35; Ta 0.86 1.77 1.66; B -1.71 -1.31 1.47; Ta 2.67 0.04 -0.25; Ta -2.40 1.01 1.44; B -0.91 2.24 -1.82; Ta -1.07 -2.86 -0.58; B 1.73 0.66 -2.54; B -3.05 0.06 -0.92; B 0.34 1.66 -2.86; B 1.13 -3.16 0.32; Ta 1.55 2.77 -1.18; B 0.24 -2.40 -2.39; Ta 0.14 -2.48 2.47"}, "host_atoms_displaced_over_1_Å_at_the_start": {}, "rise_in_the_cell's_pressure_on_insertion_GPa": 2.2, "estimated_change_at_a_relaxed_volume_eV": {"solution_energy": -0.07, "barrier": -0.03}, "at_the_top": {"neighbours": {"B": {"count": 6, "shortest_Å": 2.13, "mean_Å": 2.44}, "Ta": {"count": 7, "shortest_Å": 2.62, "mean_Å": 2.98}}, "charge_e": 1.58, "volume_Å³": 5.1, "moment_μB": 0.0, "atoms_near": "B 0.05 0.48 2.07; B 1.73 0.06 1.53; B -1.65 -0.91 -1.51; B 2.22 -1.19 0.54; B 1.75 -1.46 -1.21; Ta -0.12 0.48 -2.58; B -2.37 0.55 -1.08; Ta -0.44 -2.55 -0.95; Ta -1.85 1.74 1.16; B -0.24 2.83 -0.48; Ta 1.45 2.25 1.32; Ta 0.62 -1.91 2.21; B 1.70 -2.66 0.07; Ta 3.11 0.56 -0.57; B 0.90 -1.94 -2.71; Ta -3.24 -1.37 -0.01; B -0.21 1.98 2.96"}, "moving_most_across_the_top": "B, 5.0 Å from the guest", "at_the_end": {"neighbours": {"B": {"count": 5, "shortest_Å": 2.18, "mean_Å": 2.5}, "Ta": {"count": 8, "shortest_Å": 2.62, "mean_Å": 2.84}}, "charge_e": 1.57, "volume_Å³": 4.7, "moment_μB": 0.0}, "jump_Å": 2.55, "neighbours_left_behind": 6, "other_atoms_that_moved_over_1_Å": ["B 2.5", "B 1.4", "Ta 1.3", "B 1.2"], "band": [[0.0, 0.0], [0.1, 0.92], [0.1, 1.06], [0.4, 1.14], [0.6, 1.36], [0.9, 1.47], [1.0, 1.37], [1.4, 1.38], [1.9, 1.15], [2.4, 1.02], [2.5, 0.9]], "other_bands'_tops_eV": ["1.51", "1.65 (unfinished)", "1.71 (unfinished)", "1.93 (unfinished)"], "moved_with_spin": false, "rise_in_the_cell's_pressure_from_start_to_top_GPa": 0.39}}, {"cell": 3, "solution_energy_eV": {"r²SCAN": 0.98, "PBEsol": 0.93, "RPBE": 1.09}, "barrier_eV": {"r²SCAN": 2.09, "PBEsol": 1.94, "RPBE": 1.88}, "top_over_the_element_eV": {"r²SCAN": 3.07, "PBEsol": 2.87, "RPBE": 2.97}, "end_over_start_eV": {"r²SCAN": 1.55, "PBEsol": 1.31, "RPBE": 1.37}, "log10_of_the_hop's_rate_per_s": {"100 °C": {"r²SCAN": -15.3, "PBEsol": -13.3, "RPBE": -12.5, "spread": 2.8}, "400 °C": {"r²SCAN": -2.5, "PBEsol": -1.4, "RPBE": -1.0, "spread": 1.5}}, "in_r²SCAN": {"start's_distance_from_the_void_Å": 0.6, "at_the_start": {"neighbours": {"B": {"count": 7, "shortest_Å": 2.16, "mean_Å": 2.3}, "Ta": {"count": 6, "shortest_Å": 2.64, "mean_Å": 2.89}}, "charge_e": 1.63, "volume_Å³": 4.4, "moment_μB": 0.0, "atoms_near": "B -1.86 -0.24 -1.06; B 2.11 -0.17 0.60; B -1.46 1.49 -0.81; B 1.27 1.22 1.42; B -0.51 0.92 2.06; B -0.85 -1.69 -1.41; B -1.23 -0.77 2.15; Ta 1.09 -2.29 0.70; B 0.82 -2.04 -1.66; Ta 2.04 1.64 -0.86; Ta -0.50 0.23 -2.80; B -0.32 2.23 -1.76; Ta -2.55 0.83 1.06; Ta -0.09 2.97 0.67; Ta -2.25 -2.19 0.41; B 1.84 0.30 -2.64; B -0.70 -2.48 2.24; Ta 3.07 -1.18 -1.37"}, "host_atoms_displaced_over_1_Å_at_the_start": {"B": 1}, "rise_in_the_cell's_pressure_on_insertion_GPa": 2.69, "estimated_change_at_a_relaxed_volume_eV": {"solution_energy": -0.11, "barrier": -0.03}, "at_the_top": {"neighbours": {"B": {"count": 7, "shortest_Å": 2.07, "mean_Å": 2.41}, "Ta": {"count": 7, "shortest_Å": 2.54, "mean_Å": 2.94}}, "charge_e": 1.6, "volume_Å³": 4.7, "moment_μB": 0.0, "atoms_near": "B -1.85 -0.71 -0.62; B 1.26 1.12 -1.49; B 1.39 0.77 1.74; B -2.31 0.76 0.13; B 0.45 0.07 -2.46; Ta 0.54 -1.26 2.14; B 1.36 -2.22 0.21; B -1.43 2.22 0.41; Ta -1.37 1.38 -1.85; Ta 2.67 -0.15 -0.13; Ta 1.28 2.56 0.29; Ta -1.03 -2.96 -0.01; Ta -1.34 -1.43 -2.64; B 0.70 -2.48 -2.16; B 0.65 2.13 2.55; Ta -2.81 -1.18 1.48; B -0.86 3.26 -0.72; B 2.71 -0.40 2.17; B 2.29 -2.38 -1.27"}, "moving_most_across_the_top": "B, 2.5 Å from the guest", "at_the_end": {"neighbours": {"B": {"count": 7, "shortest_Å": 2.14, "mean_Å": 2.32}, "Ta": {"count": 7, "shortest_Å": 2.52, "mean_Å": 2.95}}, "charge_e": 1.6, "volume_Å³": 4.4, "moment_μB": 0.0}, "jump_Å": 2.91, "neighbours_left_behind": 9, "other_atoms_that_moved_over_1_Å": ["B 2.4", "B 1.4"], "band": [[0.0, 0.0], [0.0, 1.07], [0.0, 1.13], [0.1, 1.07], [0.1, 1.15], [0.6, 1.7], [1.3, 1.92], [1.6, 2.02], [1.8, 1.78], [2.6, 1.67], [2.9, 1.57]], "other_bands'_tops_eV": ["4.60 (unfinished)", "4.86 (unfinished)"], "proposed_paths_that_gave_no_band": 1, "moved_with_spin": false, "rise_in_the_cell's_pressure_from_start_to_top_GPa": 0.39}}], "run_times": ["a search for paths on the learned potential PET-MAD-S 1.6 (121 atoms): 6,318 s on 16 vCPUs (AMD EPYC).", "r²SCAN relaxations and elastic bands in our DFT code, for a guest in a void, 15 runs (121 atoms): 30 to 161 s each on one H100.", "searches for saddles and their ends with a learned potential, and not DFT, 7 runs (121 atoms): 84 to 202 s each on one shared H100.", "searches for lower electronic states, and single points in r²SCAN, PBEsol and RPBE, in our DFT code, 6 runs (121 atoms): 68 to 90 s each on one H100.", "a search for paths on the learned potential PET-MAD-S 1.6 (121 atoms): 3,231 s on 4 vCPUs (AMD EPYC 9755).", "r²SCAN relaxation of an element's crystal in our DFT code (2 atoms): 7 s on 8 vCPUs (AMD EPYC).", "PBEsol relaxation of an element's crystal in our DFT code (2 atoms): 6 s on 8 vCPUs (AMD EPYC).", "RPBE relaxation of an element's crystal in our DFT code (2 atoms): 7 s on 8 vCPUs (AMD EPYC).", "searches for lower electronic states, and single points in r²SCAN, PBEsol and RPBE, in our DFT code, 3 runs (120 atoms): 27 to 29 s each on one H200."]}